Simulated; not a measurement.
{"formula": "Zn4B6O12S", "space_group": "I-43m", "property": "core-level shift in X-ray photoemission", "of": {"line": "B 1s", "reference": "ZrB₂, in space group 191"}, "method": {"name": "r²SCAN without spin–orbit coupling, with a core electron taken out of one atom in a supercell of 92 atoms, and the valence electrons relaxed (ΔSCF). Our own script subtracts the reference crystal's result", "program": "VASP 6.6.1, with our DFT code and pydefect 0.10.1 for a charged supercell's images", "known_error": "In our tests on 16 lines of oxides with a gap, 11 shifts were 0.4 to 1.5 eV above the measured ones, by 1.1 on average, and the others, which were Ti's and those of the narrow-gap Bi₂O₂Se, were up to 0.8 below them."}, "notes": ["The hole leaves the supercell charged. The screening part includes a correction of +0.66 eV for its periodic images, with the electrons' permittivity of 3.3 that our DFT code gives in r²SCAN.", "Counted from the valence band's top, as the known error's measurements of such crystals are too, a shift tells as much of that top as of the atom's charge. Counted from the Fermi level, as most spectra are, the line would lie higher by up to that top's real distance from the conduction band. The top is r²SCAN's, whose error differs between kinds of state, so a small shift between two crystals with unlike tops may be the functional's.", "A positive shift is a higher binding energy than the reference's. The initial-state part is from the level's depth in the ground state, and the screening part is positive where the hole is screened less well than in the reference. Satellites, vibrations and surfaces are left out.", "The level's depth is from the crystal's own cell, and the screening part from two runs of the supercell with the same settings, with the hole and without. There the hole's atom is a species of its own, and the others may have softer PAW files.", "The reference was calculated at its measured structure.", "The remaining notes are on the crystal's structure and ground state.", "The gap in r²SCAN is typically 20 to 30% too narrow, by our tests."], "values": {"binding_energy_from_the_valence_band_top_eV": 189.76, "binding_energy_shift_eV": 1.86, "initial_state_part_eV": -1.01, "screening_part_eV": 2.87, "counted_from": "the valence band's top", "reference_counted_from": "the Fermi level"}, "structure": {"cell": {"a": 7.622}, "sites": [["Zn", "8c", 0.1711, 0.1711, 0.1711], ["B", "12d", 0.25, 0.5, 0], ["O", "24g", 0.1429, 0.1429, 0.425], ["S", "2a", 0, 0, 0]], "relaxed_in": "r²SCAN", "starting_structure": "a measured one from the Crystallography Open Database"}, "ground_state": {"method": "r²SCAN", "program": "our DFT code", "energy_above_hull_meV_per_atom": 0, "magnetic_order": "none"}, "run_times": {"this_property": ["Our DFT code, r²SCAN DFPT permittivity and Born charges with their ground state (23 atoms, 4×4×4 k-mesh): 33 s on 16 vCPUs (Intel Xeon).", "pydefect, image-charge correction: 2 s on 4 vCPUs (AMD EPYC).", "Its runs, timed or not, include those on its reference."]}}